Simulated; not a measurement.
{"formula": "SrMo2(PO4)3", "space_group": "P-1", "property": "band gap", "method": {"name": "HSE06, without phonons or spin–orbit coupling", "program": "dft", "known_error": "In our one test on a magnet of a 4d or 5d metal HSE06's gap was about 2 eV wider than the measured one, and in 44 magnetic insulators of 3d metals it missed by 0.7 eV on average."}, "notes": ["Whether the gap is direct is judged in the zone of the magnetic cell, which is twice as large as the crystal's primitive cell and folds its bands.", "An atomic sphere holds only a third to three quarters of a 4d or 5d ion's spin.", "The remaining notes are on the crystal's structure and ground state.", "The gap in r²SCAN+U may be too narrow, but a U on Mo or W can also open a gap in a crystal that is really a metal.", "r²SCAN+U can choose the wrong magnetic order, or give one to a crystal that really has none.", "With a U, an order of the d orbitals can distort a crystal far more than it really does."], "caution": "Some of these results are doubtful; see the notes after them.", "values": {"band_gap_eV": 1.5, "gap_type": "direct", "least_direct_gap_eV": 1.5, "sizes_of_the_largest_moments_within_atomic_spheres_μB": {"Mo": 1.75}}, "structure": {"cell": {"a": 8.557, "b": 8.592, "c": 9.139, "alpha": 62.18, "beta": 89.88, "gamma": 60.35}, "sites": [["Sr", "1a", 0, 0, 0], ["Sr", "1f", 0.5, 0, 0.5], ["Mo", "2i", 0.1464, 0.707, 0.4434], ["Mo", "2i", 0.3533, 0.2959, 0.0562], ["P", "2i", 0.039, 0.5021, 0.2518], ["P", "2i", 0.2465, 0.7913, 0.7523], ["P", "2i", 0.459, 0.7874, 0.2511], ["O", "2i", 0.005, 0.383, 0.4235], ["O", "2i", 0.1022, 0.0034, 0.7353], ["O", "2i", 0.1036, 0.6325, 0.2716], ["O", "2i", 0.1346, 0.3386, 0.9045], ["O", "2i", 0.186, 0.8081, 0.5839], ["O", "2i", 0.2018, 0.326, 0.2377], ["O", "2i", 0.2454, 0.6207, 0.9123], ["O", "2i", 0.262, 0.8337, 0.2729], ["O", "2i", 0.3893, 0.4149, 0.5839], ["O", "2i", 0.4381, 0.7639, 0.7594], ["O", "2i", 0.4634, 0.7782, 0.0891], ["O", "2i", 0.4685, 0.9677, 0.2367]], "relaxed_in": "r²SCAN+U (U = 2.7 eV on Mo)", "starting_structure": "a calculated one from the Materials Cloud three-dimensional crystals database, as copied in the data set Massive Atomic Diversity"}, "ground_state": {"method": "r²SCAN+U", "program": "dft", "energy_above_hull_meV_per_atom": 0, "band_gap_eV": 1.39, "magnetic_order": "antiferromagnetic", "kind_of_order_is_decided_in_this_method": false}, "notes_on_the_results": {"notes": ["HSE06 can hold up moments and open a false gap in a compound of a 4d or 5d metal that is really a metal, as many ruthenates and molybdates are.", "The remaining notes are on the crystal's structure and ground state.", "The crystal's relaxation began in space group R-3c with 36 atoms in the primitive cell, and didn't keep that symmetry.", "The magnetic order is undecided, since the lowest states are too close to rank with confidence.", "Against the structure on which the magnetic orders were first compared, the lowest one's relaxation strains the crystal by up to 1.7% and shifts atoms by up to 0.31 Å."]}, "run_times": {"this_property": ["HSE06 single point, 2 runs (72 atoms, 4 k-points, spin-polarised): 13 to 14 min each on 32 vCPUs.", "PBEsol+U single point, 2 runs (72 atoms, 4 k-points, spin-polarised): 24 s each on 16 vCPUs (AMD EPYC).", "PBEsol+U search for the lowest filling of the orbitals (72 atoms, 4 k-points, spin-polarised, light settings): 2.5 min on 16 vCPUs (Intel Xeon).", "Together these used 16 vCPU-hours."]}}